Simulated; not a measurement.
{"formula": "CuMg7O8", "space_group": "P4/mmm", "property": "quasiparticle band gap", "method": {"name": "G₀W₀ from r²SCAN+U, without phonons or spin–orbit coupling", "program": "VASP 6.6.1", "known_error": "We have no test of this start against measurement, and in our tests on 16 magnetic insulators of 3d metals, G₀W₀ from r²SCAN missed the measured gap, mostly an optical one, by 0.35 eV on average and by 1.1 at worst, and was usually too narrow, but in one more, which r²SCAN leaves nearly without a gap, it was 2.3 eV too narrow."}, "notes": ["The remaining notes are on the crystal's structure and ground state.", "Without a U, r²SCAN can turn an insulating oxide or halide with moments into a metal.", "r²SCAN can give a metal moments that are too large, or that the real one lacks, and can choose the wrong order."], "caution": "The crystal's structure or ground state is in some doubt; see the notes after the results.", "values": {"band_gap_eV": null}, "structure": {"cell": {"a": 4.211, "c": 8.382}, "sites": [["Cu", "1a", 0, 0, 0], ["Mg", "1b", 0, 0, 0.5], ["Mg", "1c", 0.5, 0.5, 0], ["Mg", "1d", 0.5, 0.5, 0.5], ["Mg", "4i", 0, 0.5, 0.248], ["O", "2e", 0, 0.5, 0.5], ["O", "2f", 0, 0.5, 0], ["O", "2g", 0, 0, 0.2507], ["O", "2h", 0.5, 0.5, 0.2492]], "relaxed_in": "r²SCAN", "starting_structure": "a calculated one, made by putting other elements into a structure from the Materials Project or the Crystallography Open Database and relaxing it with the learned potential PET-OMat"}, "ground_state": {"method": "r²SCAN", "program": "our DFT code", "energy_above_hull_meV_per_atom": 22, "band_gap_eV": 0.0, "magnetic_order": "ferromagnetic", "kind_of_order_is_decided_in_this_method": false}, "notes_on_the_results": {"notes": ["G₀W₀ gives no result, since VASP's run in r²SCAN+U ended with no gap, and so would screen the crystal as a metal.", "The remaining notes are on the crystal's structure and ground state.", "The magnetic order is undecided, since the lowest states are too close to rank with confidence.", "The Cu ions lie on a symmetry axis and, by a rough count from the net moment, may have their d level partly filled, and no run started from a Jahn–Teller distortion that alternates from ion to ion. So r²SCAN could have missed a gap that needs such a distortion, or an order of the orbitals or charges.", "The ground state's Fermi level lies about 1.2 eV below a gap of about 1.9 eV, with 1 hole between them for every 16 atoms."]}, "run_times": {"this_property": ["VASP, ground state for G₀W₀, unfinished (16 atoms, 4 k-points): 68 s on 16 vCPUs (Intel Xeon)."]}}